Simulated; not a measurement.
{"material": "amorphous Ge₃₀As₅Se₆₅", "family": "infrared chalcogenide glasses", "design": {"base": "Se", "second": "Ge", "second_percent": 30, "third": "As", "third_percent": 5, "fourth": null, "fourth_percent": 0}, "nominal_atomic_percent": {"As": 5.0, "Ge": 30.0, "Se": 65.0}, "method": "One cell of this glass, which learned potentials quenched from the melt and DFT then relaxed. One cell's values scatter about the glass's. The melts were cooled under a load, which was chosen to bring six trial glasses near their measured densities. So fast a quench leaves more disorder than a real glass has, and the composition may really crystallise or unmix. VASP then calculated the cells in r²SCAN+rVV10 at one k-point, without spin. A cell counts as relaxed if no force is over 0.15 eV/Å. A learned potential proposes how the ions follow a strain or a field, and directions in which it slides are pinned. That can leave one cell's modulus a fifth too high. The moduli are Voigt's averages, an upper bound. Neighbours are counted within 0.4 Å of the sum of their covalent radii but not across four-membered rings, and their means are over the atoms. The mean bond length averages each kind of bond's median. The formation energy is from the elements' crystals and molecules, whose runs had their own cutoff and k-meshes, with no correction. The electrons' responses are plain r²SCAN's. The spectrum is of independent electrons on a finer mesh, with the empty bands raised by HSE06's shift. Tauc's line is fitted where α is 100,000 to 400,000 per cm. The index is at 1550 nm, from that spectrum alone. The index leaves out the defects' absorption, below the Tauc gap or under 0.25 eV in r²SCAN. A nearly gapless cell's index can be a fifth from the others'.", "check_against_measurements": {"summary": "Against measurements on chalcogenide films and glasses, this method's mean error, and its root-mean-square error in a change, were: density 3% low and 4% (32 cases, and 1 with no value); Young's modulus 14% low and 20% (32 cases); index 7% high and 11% (18 cases); dielectric constant κ 4% high and 24% (8 cases, and 2 with no value); Tauc gap 22% low and 29% (27 cases). Over amorphous materials of all sorts, they were 1% high and 2% for 50 bond lengths, and 1% high and 13% for 53 coordination numbers. Between like materials the Tauc gap did no better than predicting no change. There were too few cases to judge dielectric constant κ. No formation energy or thermal conductivity was compared.", "properties": {"density": {"bar": "met", "least_change_taken_as_resolved": "10%"}, "Young's modulus": {"bar": "missed, with an error in a change of 20%, against a bar of 13% and 44% for predicting no change", "least_change_taken_as_resolved": "22%"}, "refractive index": {"bar": "missed, with an error in a change of 11%, against a bar of 3.5% and 22% for predicting no change", "least_change_taken_as_resolved": "13%"}, "mean bond length": {"bar": "missed, with an error in a change of 2.7% among films, against a bar of 2% and 22% for predicting no change", "least_change_taken_as_resolved": "4%"}, "mean coordination number": {"bar": "missed, with an error in a change of 13% (15% among films), against a bar of 10% and 69% for predicting no change", "least_change_taken_as_resolved": "17%"}}, "failed": {"Tauc gap, between like materials": "an error in a change of 29%, against a bar of 9% and 24% for predicting no change"}}, "atoms_in_the_cell": {"As": 6, "Ge": 30, "Se": 66}, "density_g_per_cm3": 4.203, "youngs_modulus_gpa": 17.715, "mean_coordination": 2.647, "mean_bond_length_angstrom": 2.384, "formation_energy_ev_per_atom": -0.165, "static_dielectric_constant": 9.146, "refractive_index": 2.569, "tauc_gap_ev": 1.521, "bulk_modulus_gpa": 13.527, "shear_modulus_gpa": 6.911, "electronic_dielectric_constant": 6.608, "hse06_gap_between_levels_at_gamma_ev": 1.083, "failures": [], "structure_from_the_learned_potential": {"cubic_cell_side_angstrom": 14.491, "positions_angstrom": {"As": [[8.557, 9.751, 9.877], [11.452, 7.55, 10.334], [11.03, 2.75, 6.182], [0.722, 1.287, 3.722], [4.719, 12.849, 5.376], [8.483, 0.218, 3.372]], "Ge": [[5.16, 12.233, 8.727], [0.773, 9.981, 1.698], [4.05, 13.667, 11.949], [8.724, 7.891, 12.77], [0.81, 11.495, 11.752], [3.153, 1.52, 3.933], [3.907, 9.505, 1.173], [13.875, 3.549, 1.335], [0.52, 8.033, 10.045], [11.411, 9.158, 3.466], [3.515, 7.77, 4.223], [6.74, 1.65, 12.204], [0.182, 4.301, 10.356], [12.212, 11.605, 5.955], [6.24, 4.577, 9.99], [3.135, 5.769, 8.285], [14.284, 6.647, 2.83], [9.712, 8.861, 6.5], [8.336, 6.032, 0.688], [4.741, 3.9, 4.654], [12.705, 1.914, 12.66], [4.007, 12.712, 0.905], [8.06, 3.831, 2.734], [9.595, 12.002, 2.048], [8.562, 3.598, 8.1], [6.185, 9.792, 5.913], [0.062, 13.386, 6.2], [9.593, 0.599, 11.577], [11.787, 12.519, 13.2], [1.941, 13.643, 9.132]], "Se": [[0.73, 13.375, 3.917], [7.623, 0.66, 10.229], [13.155, 3.036, 7.286], [6.632, 11.601, 4.489], [1.251, 0.555, 7.373], [3.397, 0.649, 10.241], [3.748, 3.41, 2.585], [12.457, 7.828, 1.769], [11.383, 1.871, 10.708], [12.129, 3.628, 14.205], [0.734, 1.571, 1.332], [7.044, 3.363, 4.802], [12.626, 0.005, 14.153], [12.725, 11.1, 3.663], [9.535, 5.71, 13.136], [3.631, 2.399, 6.081], [5.319, 3.541, 11.895], [14.418, 13.058, 10.229], [4.917, 14.404, 3.526], [5.399, 10.862, 14.489], [2.042, 8.661, 0.051], [5.492, 11.991, 11.071], [11.528, 7.824, 5.452], [6.636, 4.388, 0.908], [8.617, 4.617, 10.244], [3.838, 9.414, 5.914], [1.13, 8.374, 3.858], [10.628, 13.569, 3.443], [9.61, 2.088, 2.362], [10.026, 11.173, 6.862], [13.523, 10.8, 13.107], [10.723, 11.008, 0.239], [12.558, 3.77, 3.328], [9.162, 9.881, 3.131], [7.04, 8.511, 11.204], [7.699, 13.291, 1.517], [2.941, 11.127, 2.632], [13.976, 5.145, 4.619], [9.613, 1.52, 7.734], [12.767, 4.667, 8.977], [4.945, 6.586, 9.66], [6.188, 3.375, 7.95], [2.034, 9.586, 11.038], [12.951, 9.114, 9.375], [8.73, 1.727, 13.492], [5.24, 0.373, 13.593], [10.212, 12.774, 11.427], [6.314, 10.107, 8.318], [0.755, 5.493, 1.011], [10.57, 9.195, 11.911], [9.467, 7.762, 8.698], [7.69, 8.29, 0.351], [4.996, 7.741, 2.392], [2.151, 3.761, 9.116], [2.906, 11.684, 8.211], [4.235, 6.006, 5.758], [2.2, 12.846, 13.24], [5.893, 13.941, 7.269], [12.266, 13.947, 6.401], [1.432, 7.411, 7.944], [14.378, 11.106, 6.908], [7.654, 7.942, 5.636], [9.437, 5.77, 2.739], [0.404, 2.387, 11.813], [0.201, 6.309, 11.674], [9.898, 4.868, 6.594]]}}, "structure_relaxed_by_dft": {"cubic_cell_side_angstrom": 14.577, "positions_angstrom": {"As": [[8.955, 9.745, 9.866], [11.948, 7.467, 11.003], [11.21, 3.001, 6.426], [0.691, 1.312, 3.79], [4.597, 12.944, 5.264], [8.471, 0.188, 3.308]], "Ge": [[5.028, 12.26, 8.549], [0.595, 10.076, 1.731], [4.106, 13.707, 11.86], [8.879, 8.044, 12.84], [0.939, 11.48, 11.866], [3.124, 1.615, 3.977], [3.693, 9.451, 0.887], [13.903, 3.546, 1.379], [0.894, 7.969, 10.299], [11.404, 9.298, 3.471], [3.508, 7.798, 3.963], [6.928, 1.414, 12.174], [0.337, 4.28, 10.659], [12.114, 11.771, 5.954], [6.29, 4.626, 10.258], [3.485, 5.553, 8.528], [14.226, 6.719, 2.808], [9.612, 8.974, 6.601], [8.443, 6.159, 0.731], [4.736, 4.038, 4.576], [12.801, 1.882, 12.834], [4.096, 12.593, 0.608], [8.072, 3.889, 2.77], [9.641, 12.06, 1.954], [8.633, 3.794, 8.33], [6.08, 9.903, 5.819], [14.509, 13.526, 6.268], [9.824, 0.469, 11.591], [11.974, 12.561, 13.295], [1.863, 13.729, 9.17]], "Se": [[0.749, 13.492, 4.004], [7.878, 0.487, 10.198], [13.321, 3.405, 7.534], [6.542, 11.74, 4.407], [1.082, 0.614, 7.482], [3.333, 0.668, 10.27], [3.738, 3.421, 2.524], [12.469, 7.977, 1.736], [11.572, 1.862, 10.815], [12.088, 3.527, 14.415], [0.727, 1.574, 1.402], [6.988, 3.278, 4.76], [12.446, 0.025, 14.355], [12.724, 11.25, 3.668], [9.89, 5.959, 13.432], [3.607, 2.591, 6.08], [5.397, 3.172, 11.917], [14.512, 13.029, 10.373], [4.788, 14.539, 3.461], [5.193, 10.642, 14.139], [1.661, 8.663, 0.013], [5.487, 12.062, 10.874], [11.456, 8.003, 5.449], [6.762, 4.465, 0.872], [8.674, 4.668, 10.532], [3.736, 9.498, 5.602], [1.083, 8.358, 3.842], [10.634, 13.654, 3.362], [9.592, 2.107, 2.385], [9.959, 11.323, 6.846], [13.753, 10.9, 13.325], [10.843, 11.048, 0.206], [12.572, 3.751, 3.358], [9.166, 9.979, 3.057], [7.315, 8.619, 11.183], [7.721, 13.324, 1.436], [2.911, 11.149, 2.393], [13.856, 5.257, 4.628], [9.767, 1.738, 7.913], [12.882, 4.748, 9.434], [4.754, 6.375, 10.517], [6.276, 3.749, 8.024], [2.345, 9.705, 11.205], [13.354, 8.953, 9.807], [8.886, 1.494, 13.522], [5.437, 0.096, 13.547], [10.517, 12.761, 11.425], [6.192, 10.234, 8.152], [0.648, 5.511, 1.044], [10.789, 9.309, 11.876], [9.814, 7.866, 8.691], [7.618, 8.327, 0.268], [4.81, 7.671, 2.024], [2.047, 3.625, 9.241], [2.738, 11.762, 8.185], [4.292, 6.189, 5.486], [2.256, 13.018, 13.273], [5.647, 14.096, 7.18], [12.223, 14.131, 6.333], [1.849, 7.378, 8.255], [14.258, 11.26, 6.963], [7.594, 8.107, 5.526], [9.43, 5.841, 2.856], [0.447, 2.375, 12.197], [0.708, 6.248, 11.964], [9.961, 5.034, 6.781]]}}, "run_times": ["melt and quench on a learned NEP in LAMMPS, and an anneal on PET-MAD-S 1.6, 6 runs (98 to 102 atoms): 719 to 1,401 s each on 4 vCPUs (AMD EPYC, Intel Xeon).", "r²SCAN+rVV10 relaxation in VASP, 6 runs (98 to 102 atoms): 977 to 2,250 s each on 16 vCPUs (AMD EPYC, Intel Xeon).", "r²SCAN response to a field in VASP, 4 runs (98 to 102 atoms): 1,340 to 2,657 s each on 16 vCPUs (AMD EPYC, Intel Xeon).", "r²SCAN+rVV10 force constants in VASP, 4 runs (98 to 102 atoms): 529 to 784 s each on 16 vCPUs (AMD EPYC, Intel Xeon).", "r²SCAN+rVV10 elastic constants in VASP, 6 runs (98 to 102 atoms): 782 to 1,178 s each on 16 vCPUs (AMD EPYC, Intel Xeon).", "HSE06 levels in VASP, 4 runs (98 to 102 atoms): 147 to 254 s each on 16 vCPUs (AMD EPYC, Intel Xeon).", "r²SCAN optical spectrum in VASP, 4 runs (98 to 102 atoms): 364 to 695 s each on 16 vCPUs (AMD EPYC, Intel Xeon)."]}